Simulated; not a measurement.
{"formula": "K8Bi2Te", "space_group": "Immm", "property": "electric field gradients and quadrupole couplings", "method": {"name": "r²SCAN+rVV10", "program": "dft", "known_error": "In our tests on 74 crystals, 83 quadrupole couplings of various elements lay typically 10% from the measured ones, and within 25% four times in five, though small ones can be far off."}, "notes": ["The gradients are for atoms at rest. Vzz is the tensor's principal value of largest size. A coupling is the size of eQVzz/h, for the isotope's tabulated quadrupole moment Q (Stone, IAEA, INDC(NDS)-0833, 2021, and for Bi arXiv:2503.19488). A site's number counts its element's sites in the structure's order. The gradients are calculated with harder PAW data than usual, which can change the gradients at elements other than Bi by about a tenth.", "Spin–orbit coupling is left out, which can move the gradients at and beside Bi and Te. In our tests it moved some heavy elements' by next to nothing, and Bi's in Bi₂Se₃ by over half.", "The remaining notes are on the crystal's structure and ground state.", "The ground state's two gaps alone don't show whether spin–orbit coupling has inverted the bands.", "Without spin–orbit coupling, the gap in r²SCAN+rVV10 of a compound of Pb, Bi or Po can be far wider than the real one, as it is in PbTe and Bi₂Te₃.", "With spin–orbit coupling a gap in r²SCAN+rVV10 is usually too narrow, unless the bands are inverted, so it needn't be nearer the real one than the gap without."], "caution": "Some of these results are doubtful; see the notes after them.", "values": {"sites": {"K1": {"Vzz_1e21_V_per_m2": -1.31, "asymmetry": 0.1, "isotope": "39K", "quadrupole_coupling_size_MHz": 1.91, "highest_NQR_line_MHz": 0.956}, "K2": {"Vzz_1e21_V_per_m2": 1.06, "asymmetry": 0.02, "isotope": "39K", "quadrupole_coupling_size_MHz": 1.55, "highest_NQR_line_MHz": 0.775}, "K3": {"Vzz_1e21_V_per_m2": -0.51, "asymmetry": 0.85, "isotope": "39K", "quadrupole_coupling_size_MHz": 0.739, "highest_NQR_line_MHz": 0.412}, "Bi": {"Vzz_1e21_V_per_m2": -12.9, "asymmetry": 0.11, "Vzz_axis": "along a", "isotope": "209Bi", "quadrupole_coupling_size_MHz": 132, "highest_NQR_line_MHz": 22.0}, "Te": {"Vzz_1e21_V_per_m2": 9.48, "asymmetry": 0.32}}}, "structure": {"cell": {"a": 5.971, "b": 8.34, "c": 17.954}, "sites": [["K", "4g", 0, 0.2749, 0], ["K", "4i", 0, 0, 0.1842], ["K", "8l", 0, 0.2363, 0.3488], ["Bi", "4j", 0.5, 0, 0.3208], ["Te", "2b", 0, 0.5, 0.5]], "relaxed_in": "r²SCAN+rVV10", "starting_structure": "a calculated one from the Alexandria database"}, "ground_state": {"method": "r²SCAN+rVV10", "program": "dft", "energy_above_hull_meV_per_atom": 7, "magnetic_order": "none"}, "notes_on_the_results": {"notes": ["By Löwdin's projections, Bi's p orbital along the axis of Vzz holds 1.61 electrons, and the two across it 1.58 each on average. These counts move charge from anions to cations, so they compare only between sites with like neighbours, and to about 0.03 electron. In our tests an imbalance of under 0.2 electron followed the gradient poorly.", "Where the asymmetry is near 1, Vzz's sign and axis say little."]}, "run_times": {"this_property": ["r²SCAN+rVV10 single point with electric field gradients (11 atoms, 120 k-points, 800 eV cutoff): 1.8 min on 4 vCPUs (Intel Xeon).", "r²SCAN+rVV10 single point (11 atoms, 120 k-points): 49 s on 4 vCPUs (Intel Xeon).", "Together these used 10 vCPU-minutes."]}}